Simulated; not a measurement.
{"series": "A free film of TiO2, 6 layers of cations thick, with 4 in each, at its crystal's own lattice, doped with 1 × (1 N for O and 1 F for O) in the cell", "what_changes": "the phase and its face", "about": "These values are gathered from the members' own records, and the series may have further members that aren't given here. A pair of members is compared in the methods that have both. The methods disagree on it if two put it in opposite orders, each by more than any stated margin, and it's otherwise too close to tell if one is within that margin. Signs are counted likewise. A percentage is null where the mean size is within the margin. Agreement between methods doesn't show that they're right.", "quantities": [{"quantity": "the segregation energy from the middle to the top layer, in eV for each atom of the first-named dopant", "methods_and_checks": ["Single points, in VASP unless another code is named, on r²SCAN+rVV10 structures that the learned potential PET-MAD searched, at 0 K with static nuclei. One-shot HSE06 is HSE06's energy and levels on r²SCAN+rVV10's orbitals, without self-consistency. Each member is in the lowest form that was found to keep its phase and its dopants' depth, and their sites in those needn't be alike. r²SCAN+rVV10's segregation energies, against 4 estimated from annealed surfaces (Y in ZrO2 and Al2O3, Ca in MgO and Mg in Al2O3): 143% off on average (our mark is 50%), and 3 are too large in size; 4 of 4 have the right sign. This missed our marks. Their trends across dopants, and the solution energies, are unchecked. A search with twice the effort, from another seed, found a lower form, by over 0.05 eV a cell, in 3 of 35 of the dopants' depths that keep their phase. The largest gain was 1.05 eV a cell, or 70% of their mean solution energy."], "members": [{"member": "anatase (I4₁/amd), (101)", "r²SCAN+rVV10": -0.404, "r²SCAN": -0.384, "PBEsol": -0.376, "LDA": -0.363, "one-shot HSE06": -0.381}, {"member": "rutile (P4₂/mnm), (110)", "r²SCAN+rVV10": -0.435, "r²SCAN": -0.398, "PBEsol": -0.399, "LDA": -0.412, "one-shot HSE06": -0.369}], "agreement": {"margin": 0.03, "all methods": {"on_each_member's_sign": {"agree": 2, "disagree": 0}, "on_each_pair's_order": {"agree": 0, "disagree": 0, "too_close_to_tell": 1}}, "r²SCAN against r²SCAN+rVV10": {"on_each_member's_sign": {"agree": 2, "disagree": 0}, "on_each_pair's_order": {"agree": 0, "disagree": 0, "too_close_to_tell": 1}, "mean_difference": 0.0285, "mean_absolute_difference_as_percent_of_the_mean_size": 6.8, "mean_absolute_difference_in_changes_between_members_as_percent_of_their_mean_size": 54.8}, "PBEsol against r²SCAN+rVV10": {"on_each_member's_sign": {"agree": 2, "disagree": 0}, "on_each_pair's_order": {"agree": 0, "disagree": 0, "too_close_to_tell": 1}, "mean_difference": 0.032, "mean_absolute_difference_as_percent_of_the_mean_size": 7.6, "mean_absolute_difference_in_changes_between_members_as_percent_of_their_mean_size": 25.8}, "LDA against r²SCAN+rVV10": {"on_each_member's_sign": {"agree": 2, "disagree": 0}, "on_each_pair's_order": {"agree": 1, "disagree": 0}, "mean_difference": 0.032, "mean_absolute_difference_as_percent_of_the_mean_size": 7.6, "mean_absolute_difference_in_changes_between_members_as_percent_of_their_mean_size": 58.1}, "one-shot HSE06 against r²SCAN+rVV10": {"on_each_member's_sign": {"agree": 2, "disagree": 0}, "on_each_pair's_order": {"agree": 0, "disagree": 0, "too_close_to_tell": 1}, "mean_difference": 0.0445, "mean_absolute_difference_as_percent_of_the_mean_size": 10.6, "mean_absolute_difference_in_changes_between_members_as_percent_of_their_mean_size": 138.7}}}, {"quantity": "the segregation energy from the middle to the second layer, in eV for each atom of the first-named dopant", "methods_and_checks": ["Single points, in VASP unless another code is named, on r²SCAN+rVV10 structures that the learned potential PET-MAD searched, at 0 K with static nuclei. One-shot HSE06 is HSE06's energy and levels on r²SCAN+rVV10's orbitals, without self-consistency. Each member is in the lowest form that was found to keep its phase and its dopants' depth, and their sites in those needn't be alike. r²SCAN+rVV10's segregation energies, against 4 estimated from annealed surfaces (Y in ZrO2 and Al2O3, Ca in MgO and Mg in Al2O3): 143% off on average (our mark is 50%), and 3 are too large in size; 4 of 4 have the right sign. This missed our marks. Their trends across dopants, and the solution energies, are unchecked. A search with twice the effort, from another seed, found a lower form, by over 0.05 eV a cell, in 3 of 35 of the dopants' depths that keep their phase. The largest gain was 1.05 eV a cell, or 70% of their mean solution energy."], "members": [{"member": "anatase (I4₁/amd), (101)", "r²SCAN+rVV10": -0.018, "r²SCAN": -0.029, "PBEsol": -0.022, "LDA": 0.031, "one-shot HSE06": -0.026}, {"member": "rutile (P4₂/mnm), (110)", "r²SCAN+rVV10": 0.052, "r²SCAN": 0.052, "PBEsol": 0.051, "LDA": 0.048, "one-shot HSE06": 0.056}], "agreement": {"margin": 0.03, "all methods": {"on_each_member's_sign": {"agree": 1, "disagree": 0, "too_close_to_tell": 1}, "on_each_pair's_order": {"agree": 0, "disagree": 0, "too_close_to_tell": 1}}, "r²SCAN against r²SCAN+rVV10": {"on_each_member's_sign": {"agree": 1, "disagree": 0, "too_close_to_tell": 1}, "on_each_pair's_order": {"agree": 1, "disagree": 0}, "mean_difference": -0.0055, "mean_absolute_difference_as_percent_of_the_mean_size": 15.7, "mean_absolute_difference_in_changes_between_members_as_percent_of_their_mean_size": 15.7}, "PBEsol against r²SCAN+rVV10": {"on_each_member's_sign": {"agree": 1, "disagree": 0, "too_close_to_tell": 1}, "on_each_pair's_order": {"agree": 1, "disagree": 0}, "mean_difference": -0.0025, "mean_absolute_difference_as_percent_of_the_mean_size": 7.1, "mean_absolute_difference_in_changes_between_members_as_percent_of_their_mean_size": 4.3}, "LDA against r²SCAN+rVV10": {"on_each_member's_sign": {"agree": 1, "disagree": 0, "too_close_to_tell": 1}, "on_each_pair's_order": {"agree": 0, "disagree": 0, "too_close_to_tell": 1}, "mean_difference": 0.0225, "mean_absolute_difference_as_percent_of_the_mean_size": 75.7, "mean_absolute_difference_in_changes_between_members_as_percent_of_their_mean_size": 75.7}, "one-shot HSE06 against r²SCAN+rVV10": {"on_each_member's_sign": {"agree": 1, "disagree": 0, "too_close_to_tell": 1}, "on_each_pair's_order": {"agree": 1, "disagree": 0}, "mean_difference": -0.002, "mean_absolute_difference_as_percent_of_the_mean_size": 17.1, "mean_absolute_difference_in_changes_between_members_as_percent_of_their_mean_size": 17.1}}}, {"quantity": "the segregation energy from the second to the top layer, in eV for each atom of the first-named dopant", "methods_and_checks": ["Single points, in VASP unless another code is named, on r²SCAN+rVV10 structures that the learned potential PET-MAD searched, at 0 K with static nuclei. One-shot HSE06 is HSE06's energy and levels on r²SCAN+rVV10's orbitals, without self-consistency. Each member is in the lowest form that was found to keep its phase and its dopants' depth, and their sites in those needn't be alike. r²SCAN+rVV10's segregation energies, against 4 estimated from annealed surfaces (Y in ZrO2 and Al2O3, Ca in MgO and Mg in Al2O3): 143% off on average (our mark is 50%), and 3 are too large in size; 4 of 4 have the right sign. This missed our marks. Their trends across dopants, and the solution energies, are unchecked. A search with twice the effort, from another seed, found a lower form, by over 0.05 eV a cell, in 3 of 35 of the dopants' depths that keep their phase. The largest gain was 1.05 eV a cell, or 70% of their mean solution energy."], "members": [{"member": "anatase (I4₁/amd), (101)", "r²SCAN+rVV10": -0.386, "r²SCAN": -0.355, "PBEsol": -0.354, "LDA": -0.394, "one-shot HSE06": -0.355}, {"member": "rutile (P4₂/mnm), (110)", "r²SCAN+rVV10": -0.487, "r²SCAN": -0.45, "PBEsol": -0.449, "LDA": -0.46, "one-shot HSE06": -0.425}], "agreement": {"margin": 0.03, "all methods": {"on_each_member's_sign": {"agree": 2, "disagree": 0}, "on_each_pair's_order": {"agree": 1, "disagree": 0}}, "r²SCAN against r²SCAN+rVV10": {"on_each_member's_sign": {"agree": 2, "disagree": 0}, "on_each_pair's_order": {"agree": 1, "disagree": 0}, "mean_difference": 0.034, "mean_absolute_difference_as_percent_of_the_mean_size": 7.8, "mean_absolute_difference_in_changes_between_members_as_percent_of_their_mean_size": 5.9}, "PBEsol against r²SCAN+rVV10": {"on_each_member's_sign": {"agree": 2, "disagree": 0}, "on_each_pair's_order": {"agree": 1, "disagree": 0}, "mean_difference": 0.035, "mean_absolute_difference_as_percent_of_the_mean_size": 8.0, "mean_absolute_difference_in_changes_between_members_as_percent_of_their_mean_size": 5.9}, "LDA against r²SCAN+rVV10": {"on_each_member's_sign": {"agree": 2, "disagree": 0}, "on_each_pair's_order": {"agree": 1, "disagree": 0}, "mean_difference": 0.0095, "mean_absolute_difference_as_percent_of_the_mean_size": 4.0, "mean_absolute_difference_in_changes_between_members_as_percent_of_their_mean_size": 34.7}, "one-shot HSE06 against r²SCAN+rVV10": {"on_each_member's_sign": {"agree": 2, "disagree": 0}, "on_each_pair's_order": {"agree": 1, "disagree": 0}, "mean_difference": 0.0465, "mean_absolute_difference_as_percent_of_the_mean_size": 10.7, "mean_absolute_difference_in_changes_between_members_as_percent_of_their_mean_size": 30.7}}}, {"quantity": "the solution energy in the middle, against free HF, NH3 and H2O at 0 K, in eV for each atom of the first-named dopant", "methods_and_checks": ["Single points, in VASP unless another code is named, on r²SCAN+rVV10 structures that the learned potential PET-MAD searched, at 0 K with static nuclei. One-shot HSE06 is HSE06's energy and levels on r²SCAN+rVV10's orbitals, without self-consistency. Each member is in the lowest form that was found to keep its phase and its dopants' depth, and their sites in those needn't be alike. r²SCAN+rVV10's segregation energies, against 4 estimated from annealed surfaces (Y in ZrO2 and Al2O3, Ca in MgO and Mg in Al2O3): 143% off on average (our mark is 50%), and 3 are too large in size; 4 of 4 have the right sign. This missed our marks. Their trends across dopants, and the solution energies, are unchecked. A search with twice the effort, from another seed, found a lower form, by over 0.05 eV a cell, in 3 of 35 of the dopants' depths that keep their phase. The largest gain was 1.05 eV a cell, or 70% of their mean solution energy."], "members": [{"member": "anatase (I4₁/amd), (101)", "r²SCAN+rVV10": 1.523, "r²SCAN": 1.503, "PBEsol": 1.438, "LDA": 1.463, "one-shot HSE06": 1.429}, {"member": "rutile (P4₂/mnm), (110)", "r²SCAN+rVV10": 1.552, "r²SCAN": 1.549, "PBEsol": 1.458, "LDA": 1.42, "one-shot HSE06": 1.453}], "agreement": {"margin": 0.03, "all methods": {"on_each_member's_sign": {"agree": 2, "disagree": 0}, "on_each_pair's_order": {"agree": 0, "disagree": 1}}, "r²SCAN against r²SCAN+rVV10": {"on_each_member's_sign": {"agree": 2, "disagree": 0}, "on_each_pair's_order": {"agree": 0, "disagree": 0, "too_close_to_tell": 1}, "mean_difference": -0.0115, "mean_absolute_difference_as_percent_of_the_mean_size": 0.7, "mean_absolute_difference_in_changes_between_members_as_percent_of_their_mean_size": null}, "PBEsol against r²SCAN+rVV10": {"on_each_member's_sign": {"agree": 2, "disagree": 0}, "on_each_pair's_order": {"agree": 0, "disagree": 0, "too_close_to_tell": 1}, "mean_difference": -0.0895, "mean_absolute_difference_as_percent_of_the_mean_size": 5.8, "mean_absolute_difference_in_changes_between_members_as_percent_of_their_mean_size": null}, "LDA against r²SCAN+rVV10": {"on_each_member's_sign": {"agree": 2, "disagree": 0}, "on_each_pair's_order": {"agree": 0, "disagree": 0, "too_close_to_tell": 1}, "mean_difference": -0.096, "mean_absolute_difference_as_percent_of_the_mean_size": 6.2, "mean_absolute_difference_in_changes_between_members_as_percent_of_their_mean_size": null}, "one-shot HSE06 against r²SCAN+rVV10": {"on_each_member's_sign": {"agree": 2, "disagree": 0}, "on_each_pair's_order": {"agree": 0, "disagree": 0, "too_close_to_tell": 1}, "mean_difference": -0.0965, "mean_absolute_difference_as_percent_of_the_mean_size": 6.3, "mean_absolute_difference_in_changes_between_members_as_percent_of_their_mean_size": null}}}, {"quantity": "the solution energy in the top layer, against free HF, NH3 and H2O at 0 K, in eV for each atom of the first-named dopant", "methods_and_checks": ["Single points, in VASP unless another code is named, on r²SCAN+rVV10 structures that the learned potential PET-MAD searched, at 0 K with static nuclei. One-shot HSE06 is HSE06's energy and levels on r²SCAN+rVV10's orbitals, without self-consistency. Each member is in the lowest form that was found to keep its phase and its dopants' depth, and their sites in those needn't be alike. r²SCAN+rVV10's segregation energies, against 4 estimated from annealed surfaces (Y in ZrO2 and Al2O3, Ca in MgO and Mg in Al2O3): 143% off on average (our mark is 50%), and 3 are too large in size; 4 of 4 have the right sign. This missed our marks. Their trends across dopants, and the solution energies, are unchecked. A search with twice the effort, from another seed, found a lower form, by over 0.05 eV a cell, in 3 of 35 of the dopants' depths that keep their phase. The largest gain was 1.05 eV a cell, or 70% of their mean solution energy."], "members": [{"member": "anatase (I4₁/amd), (101)", "r²SCAN+rVV10": 1.118, "r²SCAN": 1.118, "PBEsol": 1.063, "LDA": 1.099, "one-shot HSE06": 1.047}, {"member": "rutile (P4₂/mnm), (110)", "r²SCAN+rVV10": 1.116, "r²SCAN": 1.151, "PBEsol": 1.059, "LDA": 1.007, "one-shot HSE06": 1.083}], "agreement": {"margin": 0.03, "all methods": {"on_each_member's_sign": {"agree": 2, "disagree": 0}, "on_each_pair's_order": {"agree": 0, "disagree": 1}}, "r²SCAN against r²SCAN+rVV10": {"on_each_member's_sign": {"agree": 2, "disagree": 0}, "on_each_pair's_order": {"agree": 0, "disagree": 0, "too_close_to_tell": 1}, "mean_difference": 0.0175, "mean_absolute_difference_as_percent_of_the_mean_size": 1.6, "mean_absolute_difference_in_changes_between_members_as_percent_of_their_mean_size": null}, "PBEsol against r²SCAN+rVV10": {"on_each_member's_sign": {"agree": 2, "disagree": 0}, "on_each_pair's_order": {"agree": 0, "disagree": 0, "too_close_to_tell": 1}, "mean_difference": -0.056, "mean_absolute_difference_as_percent_of_the_mean_size": 5.0, "mean_absolute_difference_in_changes_between_members_as_percent_of_their_mean_size": null}, "LDA against r²SCAN+rVV10": {"on_each_member's_sign": {"agree": 2, "disagree": 0}, "on_each_pair's_order": {"agree": 0, "disagree": 0, "too_close_to_tell": 1}, "mean_difference": -0.064, "mean_absolute_difference_as_percent_of_the_mean_size": 5.7, "mean_absolute_difference_in_changes_between_members_as_percent_of_their_mean_size": null}, "one-shot HSE06 against r²SCAN+rVV10": {"on_each_member's_sign": {"agree": 2, "disagree": 0}, "on_each_pair's_order": {"agree": 0, "disagree": 0, "too_close_to_tell": 1}, "mean_difference": -0.052, "mean_absolute_difference_as_percent_of_the_mean_size": 4.7, "mean_absolute_difference_in_changes_between_members_as_percent_of_their_mean_size": null}}}, {"quantity": "the change in the top's vacuum level over the bottom's, with the dopants in the top layer, in eV", "methods_and_checks": ["Single points, in VASP unless another code is named, on r²SCAN+rVV10 structures that the learned potential PET-MAD searched, at 0 K with static nuclei. One-shot HSE06 is HSE06's energy and levels on r²SCAN+rVV10's orbitals, without self-consistency. Each member is in the lowest form that was found to keep its phase and its dopants' depth, and their sites in those needn't be alike. It hasn't been checked against measurements. A search with twice the effort, from another seed, found a lower form, by over 0.05 eV a cell, in 3 of 35 of the dopants' depths that keep their phase. The largest gain was 1.05 eV a cell, or 70% of their mean solution energy. A doped film often has several nearly tied forms, and which is lowest can change the vacuum's step by 1 eV, or as much as its whole size."], "members": [{"member": "anatase (I4₁/amd), (101)", "r²SCAN+rVV10": -0.08, "r²SCAN": -0.07, "PBEsol": -0.06, "LDA": -0.05}, {"member": "rutile (P4₂/mnm), (110)", "r²SCAN+rVV10": -0.3, "r²SCAN": -0.29, "PBEsol": -0.25, "LDA": -0.25}], "agreement": {"margin": 0.05, "all methods": {"on_each_member's_sign": {"agree": 1, "disagree": 0, "too_close_to_tell": 1}, "on_each_pair's_order": {"agree": 1, "disagree": 0}}, "r²SCAN against r²SCAN+rVV10": {"on_each_member's_sign": {"agree": 2, "disagree": 0}, "on_each_pair's_order": {"agree": 1, "disagree": 0}, "mean_difference": 0.01, "mean_absolute_difference_as_percent_of_the_mean_size": 5.3, "mean_absolute_difference_in_changes_between_members_as_percent_of_their_mean_size": 0.0}, "PBEsol against r²SCAN+rVV10": {"on_each_member's_sign": {"agree": 2, "disagree": 0}, "on_each_pair's_order": {"agree": 1, "disagree": 0}, "mean_difference": 0.035, "mean_absolute_difference_as_percent_of_the_mean_size": 18.4, "mean_absolute_difference_in_changes_between_members_as_percent_of_their_mean_size": 13.6}, "LDA against r²SCAN+rVV10": {"on_each_member's_sign": {"agree": 1, "disagree": 0, "too_close_to_tell": 1}, "on_each_pair's_order": {"agree": 1, "disagree": 0}, "mean_difference": 0.04, "mean_absolute_difference_as_percent_of_the_mean_size": 21.1, "mean_absolute_difference_in_changes_between_members_as_percent_of_their_mean_size": 9.1}}}]}